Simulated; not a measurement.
{"title": "Later ligand exchange, on amorphous Ta₂O₅ with 4.7 OH per nm²: first Hf(NMe₂)₄ binds at O–H and loses NMe₂ as HNMe₂; and in this step the grafted group loses NMe₂ as HNMe₂ to another O–H", "sort": "later ligand exchange", "process": "Steps of this sort occur in a precursor's half-cycle of atomic layer deposition. These molecules and this surface are one of many combinations that were calculated for comparison, and need not be a working process.", "equation": "O–H* + O–Hf(NMe₂)₃* → (O)₂Hf(NMe₂)₂* + HNMe₂", "notation": "A star marks what is bound to the surface. The atoms before a grafted atom count the surface's hydrogens that its ligands have taken, and it may be bonded to more. NMe₂ is dimethylamido.", "surface": "amorphous Ta₂O₅ with 4.7 OH per nm², carrying the product of O–H* + Hf(NMe₂)₄ → O–Hf(NMe₂)₃* + HNMe₂. As first prepared, its Hf atom was bonded to one O and one OH of the face's own", "molecules": ["Hf(NMe₂)₄, tetrakis(dimethylamido)hafnium (TDMAH)", "HNMe₂, dimethylamine"], "series": [{"series": "on several surfaces: first Hf(NMe₂)₄ binds at X–H and loses NMe₂ as HNMe₂; and in this step the grafted group loses NMe₂ as HNMe₂ to another X–H", "what_changes": "the surface", "here": "amorphous Ta₂O₅ with 4.7 OH per nm²"}, {"series": "on amorphous Ta₂O₅ with 4.7 OH per nm²: first M(NMe₂)₄ binds at O–H and loses NMe₂ as HNMe₂; and in this step the grafted group loses NMe₂ as HNMe₂ to another O–H", "what_changes": "the central atom M", "here": "Hf"}, {"series": "on amorphous Ta₂O₅ with 4.7 OH per nm²: first HfL₄ binds at O–H and loses L as HL; and in this step the grafted group loses L as HL to another O–H", "what_changes": "the ligand L", "here": "NMe₂"}, {"series": "on amorphous Ta₂O₅ with 4.7 OH per nm²: first a precursor of Hf binds at O–H and loses NMe₂ as HNMe₂; and in this step the grafted group loses NMe₂ as HNMe₂ to another O–H", "what_changes": "the rest of the precursor", "here": "Hf(NMe₂)₄"}, {"series": "on amorphous Ta₂O₅ with 4.7 OH per nm²: Hf(NMe₂)₄ loses one NMe₂ after another, the first as it arrives from the gas", "what_changes": "the number of ligands already lost", "here": 1}], "method": {"slab": "The slab was cut from a glass that the learned potential PET-MAD-S 1.6 quenched from the melt, and that r²SCAN+rVV10 relaxed to zero stress. Its lower part is held, and carries three split water molecules. That potential placed the water, and annealed the slab, and r²SCAN+rVV10 then chose among several forms. This is one patch of 1.3 nm² of one glass, whose sites differ from each other and from other patches'. For this record DFT relaxed all but the 49 held atoms of the slab's 129 (HfTa₂₄C₆H₂₉N₃O₆₆), in a periodic cell of 11.13 by 11.42 Å at 92° (1.27 nm²) that is 27.5 Å high.", "dft": "Plane-wave PAW DFT in our DFT code, with a cutoff of 540 eV (around which the plane waves fade out), the Γ point alone, Gaussian smearing of 0.01 eV and a dipole correction. Each gas is one molecule in a box, at the same cutoff. Structures were converged on r²SCAN+rVV10's own forces, to 0.03 eV/Å unless a doubt says otherwise, by our optimiser, in which a learned potential only chooses the next point. Each energy is then a single point with a search for lower electronic states, magnetic ones included. The values in HSE06-D3(BJ), rev-vdW-DF2, RPBE and ωB97M-V are such single points on r²SCAN+rVV10's structures, and not those methods' own minima or saddles. RPBE has no dispersion term, so can put a state that dispersion binds, as it does a large adsorbed molecule, far too high. The values on a finer k-mesh are single points on the same structures. VASP 6.6.1 repeated r²SCAN+rVV10's single points, with its own PAW datasets and a cutoff of 600 eV.", "search": "Paths were searched with the potential PET-MAD (PET-MAD-S 1.6, learned from r²SCAN without spin), with D3(BJ) added. From 12 choices of reacting atoms it relaxed 221 poses with the bonds half made, tried to climb from 32 of them to saddles, and drove the bonds from 20 other starts, and found 48 paths, repeats included. The choices were of these sorts: at an OH bonded to one Hf and one Ta, with that group's own hydrogen; at an OH bonded to two Ta, with that group's own hydrogen; at an O atom bonded to two Ta, with the proton of a neighbour, an OH bonded to two Ta. A second learned potential made 182 further searches for saddles. The path that is given began as the second potential's proposal. 5 of the lowest paths were then tried in DFT. The record gives one that runs downhill from the gas if there is one, and otherwise the lowest, preferring those without side reactions. Each saddle has a negative curvature in DFT, and was followed down on both sides. A lower path, or another reaction altogether, may exist.", "zero_point_terms": "They are harmonic, from the vibrations of 14 atoms at and around the reacting bonds, with all the others held. Each is for r²SCAN+rVV10's own states, and needn't suit a method whose value is between others. None is given for a value whose free molecule isn't wholly among those atoms.", "warnings": "The optimiser's points go through the program's interface for dynamics, which can warn of a trajectory's energy whenever the search jumps to an unrelated structure. A real change of electronic state at a given structure shows against its single point, and is then listed as a doubt."}, "known_errors": ["This sort of step missed our check against measurements. Against 4 measured apparent activation energies, of silanes with silica's OH and of water with Al–CH₃, with zero-point terms added, r²SCAN+rVV10 was off by 0.27 eV on average (31% of their mean size), and too low in 2. On the same structures the error was 0.26 eV (30%) in HSE06-D3(BJ), 0.28 eV (33%) in rev-vdW-DF2, 0.48 eV (56%) in RPBE. Of 5 differences over 0.3 eV between those cases, r²SCAN+rVV10 had the right sign in 3, and was off by 0.45 eV (55%) on average. One reference was measured in supercritical CO₂, and one is our slope through two measured rates. No barrier of a metal precursor, or on a nitride, was checked. As a rough test of energies, one molecule's ligand exchanges in r²SCAN+rVV10 released this share of a whole cycle's measured heat, which includes the film's condensation: 72% for Al₂O₃.", "In 97 random steps of this kind, searched with one potential, a second search with twice the tries found a path more than 0.1 eV lower, or one with no barrier, in 16, where barriers averaged 0.9 eV. Three slower ones hadn't ended, and neither search can find a mechanism that wasn't among its routes.", "On our structures, mostly of non-metals, VASP's single points repeated 133 of r²SCAN+rVV10's barriers to 0.008 eV on average (1% of their mean size), and 159 reaction energies to 0.012 eV (1%). A finer k-mesh moved such values by under 0.01 eV on average (under 1%), and by 0.17 eV at most.", "Energies are electronic ones, extrapolated to no smearing, with no zero-point, thermal or entropy terms and no spin–orbit coupling. They hold for this slab and coverage, and the slab's size wasn't varied for this case."], "doubts": ["Some of these results are doubtful; see the notes after them."], "reacting_bonds": {"site_and_mechanism": "at an O atom bonded to two Ta, with the proton of a neighbour, an OH bonded to two Ta", "bonds_to_form": ["H101–N122", "Hf102–O70"], "bonds_to_break": ["O84–H101"], "bonds_free_to_break_or_stay": ["Hf102–N122"]}, "outcome": "One saddle was found on the path. The path's largest rise is from the path's end to the products apart.", "values": [{"quantity": "barrier", "definition": "The energy of the saddle less that of the surface before the step.", "eV": {"r²SCAN+rVV10": 0.79, "HSE06-D3(BJ)": 0.74, "rev-vdW-DF2": 0.74, "RPBE": 0.74, "ωB97M-V": 0.9, "r²SCAN+rVV10 on a finer k-mesh": 0.78, "r²SCAN+rVV10 in VASP": 0.79}, "agreement": "The slab's 4 methods with dispersion span 0.16 eV, or 20% of r²SCAN+rVV10's value.", "zero_point_term_to_add_eV": {"r²SCAN+rVV10": -0.13}}, {"quantity": "reverse barrier", "definition": "The energy of the saddle less that of the path's end.", "eV": {"r²SCAN+rVV10": 1.22, "HSE06-D3(BJ)": 1.27, "rev-vdW-DF2": 1.2, "RPBE": 1.32, "ωB97M-V": 1.33, "r²SCAN+rVV10 on a finer k-mesh": 1.22, "r²SCAN+rVV10 in VASP": 1.21}, "agreement": "The slab's 4 methods with dispersion span 0.13 eV, or 11% of r²SCAN+rVV10's value.", "zero_point_term_to_add_eV": {"r²SCAN+rVV10": -0.16}}, {"quantity": "largest rise", "definition": "Each method's own largest rise from one state to a later one, between the reactants and the products, among the states that it calculated. In r²SCAN+rVV10 it's from the path's end to the products apart.", "eV": {"r²SCAN+rVV10": 1.82, "HSE06-D3(BJ)": 1.83, "rev-vdW-DF2": 1.62, "RPBE": 0.84, "ωB97M-V": 1.86, "r²SCAN+rVV10 on a finer k-mesh": 1.82, "r²SCAN+rVV10 in VASP": 1.84}, "agreement": "The slab's 4 methods with dispersion span 0.24 eV, or 13% of r²SCAN+rVV10's value."}, {"quantity": "reaction energy", "definition": "The energy of the products apart less that of the surface before the step. It's negative where the step releases energy. The surface after was relaxed from this path's end, and may not be in its lowest form.", "eV": {"r²SCAN+rVV10": 1.39, "HSE06-D3(BJ)": 1.31, "rev-vdW-DF2": 1.16, "RPBE": 0.26, "ωB97M-V": 1.44, "r²SCAN+rVV10 on a finer k-mesh": 1.38, "r²SCAN+rVV10 in VASP": 1.42}, "agreement": "The slab's 4 methods with dispersion agree on the sign, and span 0.28 eV, or 20% of r²SCAN+rVV10's value. RPBE, without dispersion, has the same sign as r²SCAN+rVV10."}, {"quantity": "reaction energy to the lowest product found", "definition": "The same equation's energy, to the lowest product of a separate search over sites and conformers, which a learned potential proposed and DFT relaxed. No path to that product was calculated. This case's series take this value. Its route or site, before it relaxed: at an OH bonded to two Ta, with that group's own hydrogen. In it O84 is bonded to Ta77, Ta83 and Hf102; Hf102 is bonded to O99, N122, N104, O84 and O94.", "eV": {"r²SCAN+rVV10": 0.45, "HSE06-D3(BJ)": 0.39, "rev-vdW-DF2": 0.26, "RPBE": -1.45, "ωB97M-V": 0.52, "r²SCAN+rVV10 on a finer k-mesh": 0.44, "r²SCAN+rVV10 in VASP": 0.49}, "agreement": "The slab's 4 methods with dispersion agree on the sign, and span 0.26 eV, or 58% of r²SCAN+rVV10's value. RPBE, without dispersion, has the opposite sign to r²SCAN+rVV10."}, {"quantity": "reaction energy before anything leaves", "definition": "The energy of the path's end less that of the surface before the step.", "eV": {"r²SCAN+rVV10": -0.43, "HSE06-D3(BJ)": -0.53, "rev-vdW-DF2": -0.46, "RPBE": -0.58, "ωB97M-V": -0.42, "r²SCAN+rVV10 on a finer k-mesh": -0.43, "r²SCAN+rVV10 in VASP": -0.42}, "agreement": "The slab's 4 methods with dispersion agree on the sign, and span 0.11 eV, or 26% of r²SCAN+rVV10's value. RPBE, without dispersion, has the same sign as r²SCAN+rVV10.", "zero_point_term_to_add_eV": {"r²SCAN+rVV10": 0.03}}, {"quantity": "desorption energy of what leaves", "definition": "The energy of the products apart less that of the path's end. It includes the surface's relaxation afterwards, and no barrier to it was searched for.", "eV": {"r²SCAN+rVV10": 1.82, "HSE06-D3(BJ)": 1.83, "rev-vdW-DF2": 1.62, "RPBE": 0.84, "ωB97M-V": 1.86, "r²SCAN+rVV10 on a finer k-mesh": 1.82, "r²SCAN+rVV10 in VASP": 1.84}, "agreement": "The slab's 4 methods with dispersion agree on the sign, and span 0.24 eV, or 13% of r²SCAN+rVV10's value. RPBE, without dispersion, has the same sign as r²SCAN+rVV10."}], "rate_constants": {"about": "log₁₀ of rates in s⁻¹ over one saddle at one site, by harmonic transition-state theory. Each takes its method's energies, and r²SCAN+rVV10's quantum vibrations of the atoms that the zero-point terms cover, with those under 50 cm⁻¹ raised to that. The spread is that of the methods with dispersion. It isn't the whole error, since tunnelling, other paths, anharmonic motion and the other atoms' entropy are left out. None is given where a barrier is too low for the theory, or from a molecule that the method binds by under 3kT. They haven't been checked against measurements, and aren't rates of growth or etching.", "tables": [{"of": "From the surface before the step over the saddle. The products lie above this saddle, so the whole step can be far slower.", "rates": [{"celsius": 100, "log10_per_second": {"r²SCAN+rVV10": 3.7, "HSE06-D3(BJ)": 4.4, "rev-vdW-DF2": 4.4, "RPBE": 4.3, "ωB97M-V": 2.2}, "spread_in_decades": 2.2}, {"celsius": 200, "log10_per_second": {"r²SCAN+rVV10": 5.6, "HSE06-D3(BJ)": 6.1, "rev-vdW-DF2": 6.1, "RPBE": 6.1, "ωB97M-V": 4.4}, "spread_in_decades": 1.7}, {"celsius": 300, "log10_per_second": {"r²SCAN+rVV10": 6.8, "HSE06-D3(BJ)": 7.3, "rev-vdW-DF2": 7.3, "RPBE": 7.3, "ωB97M-V": 5.9}, "spread_in_decades": 1.4}, {"celsius": 400, "log10_per_second": {"r²SCAN+rVV10": 7.7, "HSE06-D3(BJ)": 8.1, "rev-vdW-DF2": 8.1, "RPBE": 8.1, "ωB97M-V": 6.9}, "spread_in_decades": 1.2}]}, {"of": "Backwards from the path's end over the saddle. The molecule can desorb instead, so this doesn't rank gases by how readily they react.", "rates": [{"celsius": 100, "log10_per_second": {"r²SCAN+rVV10": -1.7, "HSE06-D3(BJ)": -2.4, "rev-vdW-DF2": -1.5, "RPBE": -3.1, "ωB97M-V": -3.2}, "spread_in_decades": 1.7}, {"celsius": 200, "log10_per_second": {"r²SCAN+rVV10": 1.3, "HSE06-D3(BJ)": 0.8, "rev-vdW-DF2": 1.6, "RPBE": 0.2, "ωB97M-V": 0.2}, "spread_in_decades": 1.4}, {"celsius": 300, "log10_per_second": {"r²SCAN+rVV10": 3.4, "HSE06-D3(BJ)": 2.9, "rev-vdW-DF2": 3.5, "RPBE": 2.4, "ωB97M-V": 2.4}, "spread_in_decades": 1.1}, {"celsius": 400, "log10_per_second": {"r²SCAN+rVV10": 4.8, "HSE06-D3(BJ)": 4.4, "rev-vdW-DF2": 4.9, "RPBE": 4.0, "ωB97M-V": 4.0}, "spread_in_decades": 0.9}]}]}, "states": {"about": "All of these are r²SCAN+rVV10's, unless a key names another method. An atom's number is its place in the cell, and a bonded neighbour is any atom within about 1.3 times the sum of the covalent radii, which at a saddle can be a mere contact. Energies count from the surface before the step, with any arriving gas far away. An imaginary wavenumber is from DFT's curvature along a direction that the optimiser's model gave, so its size is a lower limit. Stiff vibrations are the harmonic ones above 1300 cm⁻¹, of the atoms around the reacting bonds alone. A slab's gap and edges are those of the whole thin slab at its k-points, surface states and underside included, so they aren't the material's own. Where a molecule has no bound empty level, its LUMO is a state of its box. The dipole is the whole cell's, and is positive where its positive end is on top.", "in_order": [{"state": "the surface before the step", "is": "a minimum", "energy_eV": 0.0, "lengths_Å": {"H101–N122": 4.29, "Hf102–O70": 2.22, "O84–H101": 0.97, "Hf102–N122": 2.08}, "stiff_vibrations_per_cm": [3727], "bonded_neighbours_Å": {"O70": "Ta83 1.98, Ta60 2.04, Hf102 2.22", "O84": "H101 0.97, Ta77 2.26, Ta83 2.28, Ta62 2.38", "H101": "O84 0.97", "Hf102": "N104 2.01, N122 2.08, N113 2.25, O99 2.01, O70 2.22", "N122": "C121 1.45, C123 1.46, Hf102 2.08"}, "bader_charges_e": {"O70": -1.29, "O84": -1.28, "H101": 0.6, "Hf102": 2.53, "N122": -1.28}, "gap_eV": {"r²SCAN+rVV10": 2.29, "HSE06-D3(BJ)": 3.22}, "band_edges_from_the_vacuum_eV": {"r²SCAN+rVV10": {"highest_filled": -4.96, "lowest_empty": -2.67}, "HSE06-D3(BJ)": {"highest_filled": -5.57, "lowest_empty": -2.35}}, "dipole_e_Å": 0.55}, {"state": "the path's start", "is": "a minimum", "energy_eV": 0.0, "lengths_Å": {"H101–N122": 4.29, "Hf102–O70": 2.22, "O84–H101": 0.97, "Hf102–N122": 2.08}}, {"state": "the saddle", "is": "a saddle", "energy_eV": 0.79, "lengths_Å": {"H101–N122": 1.48, "Hf102–O70": 2.16, "O84–H101": 1.13, "Hf102–N122": 2.11}, "angles_deg": {"O84–H101–N122": 169, "Hf102–N122–H101": 88, "N122–Hf102–O70": 113}, "imaginary_wavenumber_per_cm": 480, "stiff_vibrations_per_cm": [1375, 1496], "bonded_neighbours_Å": {"O70": "Ta83 2.01, Ta60 2.04, Hf102 2.16", "O84": "H101 1.13, Ta77 2.01, Ta83 2.20", "H101": "O84 1.13", "Hf102": "O99 1.98, O70 2.16, N104 2.02, N122 2.11, N113 2.29, C112 2.81", "N122": "C121 1.46, C123 1.47, Hf102 2.11"}, "bader_charges_e": {"O70": -1.3, "O84": -1.29, "H101": 0.57, "Hf102": 2.53, "N122": -1.23}, "gap_eV": {"r²SCAN+rVV10": 2.57, "HSE06-D3(BJ)": 3.51}, "dipole_e_Å": 0.72, "other_bonds_since_the_reactants": "Ta62–O84 parted"}, {"state": "the path's end", "is": "a minimum", "energy_eV": -0.43, "lengths_Å": {"H101–N122": 1.03, "Hf102–O70": 2.08, "O84–H101": 3.35, "Hf102–N122": 2.28}, "stiff_vibrations_per_cm": [1313, 1457, 3210], "bonded_neighbours_Å": {"O70": "Ta60 2.05, Ta83 2.07, Hf102 2.08", "O84": "Ta77 1.88, Ta83 1.99", "H101": "N122 1.03", "Hf102": "O99 1.94, O70 2.08, N104 2.04, N113 2.22, N122 2.28, C112 2.75", "N122": "H101 1.03, C121 1.47, C123 1.48, Hf102 2.28"}, "bader_charges_e": {"O70": -1.31, "O84": -1.23, "H101": 0.45, "Hf102": 2.52, "N122": -1.15}, "gap_eV": {"r²SCAN+rVV10": 2.98, "HSE06-D3(BJ)": 3.92}, "dipole_e_Å": 1.12, "other_bonds_since_the_reactants": "Ta62–O84 parted"}, {"state": "the surface after the step", "is": "a minimum", "lengths_Å": {"Hf102–O70": 1.99}, "bonded_neighbours_Å": {"O70": "Hf102 1.99, Ta60 2.09, Ta83 2.13", "O84": "Ta83 1.93, Ta77 2.13, Ta62 2.38", "Hf102": "O99 1.94, O70 1.99, N104 2.02, N113 2.09, C112 2.80"}, "bader_charges_e": {"O70": -1.29, "O84": -1.27, "Hf102": 2.48}, "gap_eV": {"r²SCAN+rVV10": 2.83, "HSE06-D3(BJ)": 3.77}, "band_edges_from_the_vacuum_eV": {"r²SCAN+rVV10": {"highest_filled": -5.36, "lowest_empty": -2.53}, "HSE06-D3(BJ)": {"highest_filled": -5.97, "lowest_empty": -2.19}}, "dipole_e_Å": 0.62}, {"state": "the leaving gas", "is": "a molecule of C₂H₇N", "lengths_Å": {"H101–N122": 1.01}, "stiff_vibrations_per_cm": [1477, 3517], "bonded_neighbours_Å": {"H101": "N122 1.01", "N122": "H101 1.01, C121 1.45, C123 1.45"}, "bader_charges_e": {"H101": 0.34, "N122": -1.03}, "homo_lumo_gap_eV": {"r²SCAN+rVV10": 5.15, "HSE06-D3(BJ)": 5.61}}]}, "structures": {"about": "Positions in Å of the reacting groups and the atoms that hold them, with the vacuum along +z. The slab is periodic in its plane, so two bonded atoms may be printed a cell apart. The minima and saddles are r²SCAN+rVV10's.", "the path's start": "Ta60 2.94 11.85 14.30; Ta62 8.15 10.16 14.20; O70 3.00 9.95 15.06; Ta77 6.32 11.78 16.03; Ta83 4.28 8.44 15.07; O84 6.20 9.60 15.44; O99 4.12 8.72 16.95; H101 6.48 9.15 16.25; Hf102 2.95 10.32 17.25; N104 1.39 9.44 18.15; C112 0.40 11.59 16.18; N113 1.82 11.98 16.23; C121 4.12 12.65 19.23; N122 3.83 11.27 18.88; C123 3.96 10.39 20.04; H124 4.15 13.28 18.34; H125 3.36 13.05 19.91; H126 5.09 12.73 19.73; H127 3.73 9.36 19.78; H128 4.98 10.41 20.44; H129 3.28 10.70 20.85", "the saddle": "Ta60 2.90 11.80 14.31; Ta62 8.24 10.10 14.16; O70 2.86 9.87 14.97; Ta77 6.09 11.55 16.06; Ta83 4.17 8.35 15.06; O84 5.26 9.74 16.36; O99 3.13 8.02 16.66; H101 4.69 9.89 17.33; Hf102 2.18 9.71 17.02; N104 0.61 8.97 18.05; C112 0.29 11.62 16.18; N113 1.75 11.84 16.31; C121 3.65 11.29 19.20; N122 3.71 10.04 18.44; C123 4.08 8.94 19.34; H124 3.53 12.14 18.54; H125 2.82 11.27 19.92; H126 4.58 11.44 19.75; H127 4.14 8.01 18.79; H128 5.06 9.16 19.80; H129 3.35 8.83 20.15", "the path's end": "Ta60 2.93 11.81 14.22; Ta62 8.26 10.15 14.15; O70 2.85 9.89 14.95; Ta77 6.11 11.54 15.99; Ta83 4.29 8.42 15.12; O84 5.56 9.74 15.92; O99 3.47 8.38 16.89; H101 4.00 11.15 18.53; Hf102 2.18 9.83 16.93; N104 0.61 8.83 17.75; C112 0.46 11.91 16.36; N113 1.93 11.97 16.38; C121 2.33 11.19 19.74; N122 3.26 10.50 18.82; C123 3.97 9.41 19.53; H124 1.79 11.97 19.22; H125 1.62 10.46 20.13; H126 2.87 11.64 20.58; H127 4.74 9.02 18.88; H128 4.41 9.79 20.46; H129 3.26 8.62 19.76"}, "notes_on_the_results": {"doubts": ["The prepared surface is metastable. In r²SCAN+rVV10 the step before also gave a product 1.01 eV lower, in which a further proton or ligand had moved.", "The search met a form of the surface 0.68 eV below the one that it began from, and energies count from the lower. A state that doesn't share that form may be too high by about as much.", "This path's product lies 0.9 eV above the lowest that was found in r²SCAN+rVV10, so the rise to it is this path's alone, and the step's may be far lower."]}, "run_times": ["search for the lowest product with the learned potential PET-MAD and D3(BJ), 2 runs (129 to 139 atoms): 832 to 876 s each on 16 vCPUs (AMD EPYC).", "first guesses at the step's saddles with the learned potential PET-MAD and D3(BJ), 2 runs (129 to 139 atoms): 721 to 1,183 s each on 16 vCPUs (AMD EPYC).", "relaxations with a learned potential, and not DFT, 2 runs (119 to 129 atoms): 28 to 51 s each on one shared H100.", "checks of the proposed structures with the learned potential PET-MAD and D3(BJ), 3 runs (129 to 139 atoms): 100 to 223 s each on 8 vCPUs (AMD EPYC, Intel Xeon).", "r²SCAN+rVV10 relaxation in our DFT code, with the learned potential PET-MAD choosing the steps, 14 runs (102 to 129 atoms): 64 to 422 s each on 16 vCPUs (AMD EPYC, Intel Xeon).", "r²SCAN+rVV10 single point in our DFT code, with a search for lower electronic states, 21 runs (102 to 129 atoms): 101 to 342 s each on 16 vCPUs (AMD EPYC, AMD EPYC 9R45, Intel Xeon, Intel Xeon 6975P-C).", "r²SCAN+rVV10 relaxation of a molecule in our DFT code, with the learned potential PET-MAD choosing the steps (37 atoms): 97 s on 16 vCPUs (AMD EPYC).", "r²SCAN+rVV10 single point of a molecule in our DFT code, with a search for lower electronic states (37 atoms): 53 s on 16 vCPUs (AMD EPYC).", "relaxations with the learned potential PET-MAD and D3(BJ), 2 runs (119 to 129 atoms): 122 to 305 s each on 16 vCPUs (AMD EPYC, Intel Xeon).", "search for the step's paths with the learned potential PET-MAD and D3(BJ) (129 atoms): 4,291 s on 16 vCPUs (Intel Xeon).", "searches for saddles and their ends with a learned potential, and not DFT, 3 runs (129 atoms): 43 to 460 s each on one shared H100.", "r²SCAN+rVV10 search for saddles and their ends in our DFT code, with the learned potential PET-MAD choosing the steps (129 atoms): 2,629 s on 16 vCPUs (AMD EPYC).", "r²SCAN+rVV10 relaxation of a molecule in our DFT code, with the learned potential PET-MAD choosing the steps, 2 runs (10 atoms): 29 to 49 s each on 8 vCPUs (AMD EPYC, Intel Xeon).", "r²SCAN+rVV10 single point of a molecule in our DFT code, with a search for lower electronic states, 3 runs (10 atoms): 22 to 80 s each on 8 vCPUs (AMD EPYC, Intel Xeon).", "rev-vdW-DF2 single point in our DFT code, with a search for lower electronic states, 2 runs (119 to 129 atoms): 62 to 116 s each on 16 vCPUs (AMD EPYC, Intel Xeon).", "RPBE single point in our DFT code, with a search for lower electronic states, 2 runs (119 to 129 atoms): 64 to 113 s each on 16 vCPUs (Intel Xeon).", "HSE06-D3(BJ) single point in our DFT code, with a search for lower electronic states, 2 runs (119 to 129 atoms): 684 to 973 s each on 16 vCPUs (Intel Xeon).", "ωB97M-V single point in our DFT code, with a search for lower electronic states, 2 runs (119 to 129 atoms): 1,270 to 1,372 s each on 16 vCPUs (AMD EPYC).", "rev-vdW-DF2 single point of a molecule in our DFT code, with a search for lower electronic states (10 atoms): 16 s on 8 vCPUs (AMD EPYC).", "RPBE single point of a molecule in our DFT code, with a search for lower electronic states (10 atoms): 7 s on 8 vCPUs (AMD EPYC).", "HSE06-D3(BJ) single point of a molecule in our DFT code, with a search for lower electronic states (10 atoms): 19 s on 8 vCPUs (AMD EPYC).", "ωB97M-V single point of a molecule in our DFT code, with a search for lower electronic states (10 atoms): 49 s on 8 vCPUs (AMD EPYC).", "rev-vdW-DF2 single points on 3 structures in our DFT code, with a search for lower electronic states (129 atoms): 630 s on 16 vCPUs (Intel Xeon).", "RPBE single points on 3 structures in our DFT code, with a search for lower electronic states (129 atoms): 144 s on 16 vCPUs (AMD EPYC).", "HSE06-D3(BJ) single points on 3 structures in our DFT code, with a search for lower electronic states (129 atoms): 61 s on one H100.", "ωB97M-V single points on 3 structures in our DFT code, with a search for lower electronic states (129 atoms): 130 s on one H100.", "r²SCAN+rVV10 single points on 3 structures in our DFT code, with a search for lower electronic states (129 atoms): 843 s on 16 vCPUs (AMD EPYC).", "r²SCAN+rVV10 force constants by finite differences in our DFT code, 4 runs (119 to 129 atoms): 837 to 1,498 s each on 16 vCPUs (AMD EPYC, Intel Xeon).", "r²SCAN+rVV10 force constants by finite differences in our DFT code (10 atoms): 103 s on 8 vCPUs (AMD EPYC)."]}